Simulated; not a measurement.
{"formula": "Sc6IrGa2", "space_group": "Immm", "property": "plasma frequency and Fermi velocity", "method": {"name": "r²SCAN", "program": "The DFT code and BoltzTraP2 26.3.1", "known_error": "In our tests on 28 metals, its plasma frequencies missed the measured ones by 13% in the median and were mostly too high, most of all in the magnets Fe and FeSn, at 1.7 and 2.6 times the measured."}, "notes": ["BoltzTraP2 interpolated the bands from 1718 irreducible k-points. The sums over the Fermi surface are at 300 K, without spin–orbit coupling. The plasma frequency is Drude's, unscreened. All electrons are taken to have one mean free path λ, which isn't calculated. Correlations that make electrons heavier are left out.", "These are the figures of the magnetic order that is given, and can change much with that order."], "caution": "The crystal's structure or ground state is in some doubt; see the notes after the results.", "structure": {"cell": {"a": 8.87, "b": 9.017, "c": 9.186}, "sites": [["Sc", "8l", 0, 0.3295, 0.2793], ["Sc", "8m", 0.1749, 0, 0.2592], ["Sc", "8n", 0.1856, 0.2627, 0], ["Ir", "2a", 0, 0, 0], ["Ir", "2d", 0.5, 0, 0.5], ["Ga", "4e", 0.3502, 0, 0], ["Ga", "4h", 0, 0.1349, 0.5]], "relaxed_in": "r²SCAN", "starting_structure": "a calculated one from the Alexandria database"}, "values": {"plasma_frequency_eV": 1.82, "rms_fermi_velocity_1e5_m_per_s": 2.29, "resistivity_times_mean_free_path_1e-16_ohm_m2": 38.5, "lowest_plasma_frequency_eV": 0.96, "highest_plasma_frequency_eV": 2.26, "resistivity_times_mean_free_path_along_best_axis_1e-16_ohm_m2": 25.5, "resistivity_times_mean_free_path_along_worst_axis_1e-16_ohm_m2": 102, "spin_polarisation_of_current_percent": -10}, "ground_state": {"method": "r²SCAN", "program": "dft", "energy_above_hull_meV_per_atom": 76, "magnetic_order": "ferromagnetic", "kind_of_order_is_decided_in_this_method": false}, "notes_on_the_results": {"notes": ["The plasma frequency is 2.26 eV along b, 1.99 along a and 0.96 along c, with a root mean square of 1.82.", "The resistivity times λ is 25.5 × 10⁻¹⁶ Ω m² along b, 34.7 along a and 102 along c, with a harmonic mean of 38.5.", "The mean plasma frequency is 1.23 eV for the majority spin and 1.35 eV for the minority spin, which add in squares. In these sums the two spins have 0.29 and 0.20 states per eV and atom, with root-mean-square velocities of 2.00 and 2.64 × 10⁵ m/s. With one relaxation time, the current's spin polarisation is 10%, in favour of the minority spin.", "The remaining notes are on the crystal's structure and ground state.", "DFT often gives a metal weak moments that the real one lacks, so this one's may not be real."]}, "run_times": {"this_property": ["r²SCAN single point with band energies, 12 runs (18 atoms, 256 k-points, spin-polarised): from 35 s (bands at 46 k-points) to 3.2 min (bands at 320 k-points) on 16 vCPUs, summing to 20 min.", "BoltzTraP2, band interpolation and Boltzmann transport, 5 runs (18 atoms, 18 bands): from 5 s (46 irreducible k-points) to 22 s (1,718 irreducible k-points) on 4 vCPUs, summing to 46 s.", "Together these used 5.5 vCPU-hours."]}}